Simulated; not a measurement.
{"defect": "a dangling bond on Si, backed by three Si", "passivant": "Sb in place of the Si", "place": "0.9 Å into the Si from interface 1, the upper (001) face of Si under Al₂O₃", "stack": "Al₂O₃ on Si(001)", "series": ["one dangling bond's passivants (at H108, a dangling bond on Si, backed by three Si) in a stack of Al₂O₃ on Si(001), by the passivant", "Sb in place of the Si on the dangling bonds in a stack of Al₂O₃ on Si(001)"], "model": "The clean cell has 255 atoms and is 10.9 × 10.9 Å in the plane. It repeats 17 Å of Si and 15 Å of amorphous Al₂O₃, with no vacuum. The cell is a periodic stack of 17 Å of Si(001), at its own r²SCAN lattice in the plane, and 15 Å of amorphous Al₂O₃, of about 3.2 g/cm³. The channel's two faces have 24 Si–O and 4 Si–H bonds, and 2 Si–Si between their own atoms. The film has just enough oxygen to close every shell. The learned potentials NEP89 and PET-MAD melted the film and cooled it over about 110 ps, with restraints that kept the faces' chosen bonds, the layers and a small dipole, and kept it from crystallising. It was chosen from several such quenches for a clean gap and a weak field in the channel, in r²SCAN. r²SCAN made and undid 12 defects in it, to let it settle, and relaxed its atoms and its period. A real interface has many local structures, and this is only one model. The disorder of so small a cell leaves a built-in field of about 0.7 V/nm in the film, in HSE06, which shifts its levels with depth.", "method": "Plane-wave PAW DFT in our DFT code, with waves that fade out about a cutoff of 510 eV and end at 561, the one k-point (¼, ¼, ¼) and 0.01 eV of Gaussian smearing. The meta-GGA r²SCAN and the screened hybrid HSE06 each relaxed all the atoms, at a fixed lattice. The learned potential PET-MAD, which knows no charge, relaxed 12 starts of the bare defect and 15 with the passivant, and proposed their forms. Rough neutral single points, and then the relaxed states' orbitals, suggested which charges could be stable with the Fermi level between about -1.6 and 2.7 eV on HSE06's scale below. No charge past ±4 was tried, nor past ±2 in a cell that differs from the clean one only by an O atom or an added H. r²SCAN relaxed the likeliest forms, and any that were built by rule, with the charge +1, 0 or −1 when bare and +2, +1, 0, −1 or −2 with the passivant. HSE06 relaxed the lowest of them, and further starts. Each charge's lowest state was then solved again with a free spin and a search for lower electronic states. A charge counts only if it stays at the defect, and its periodic images are removed by this study's own solution of Komsa and Pasquarello's model for layered dielectrics. The single points are only of the charges that HSE06 holds. So small a cell can't show a shallow level. A layer's band edges are calculated apart, in the same functional on a k-mesh, and lined up by the potential at its inner atoms. They are the bulk material's, and lack a thin layer's confinement, though a monolayer's are those of the lone sheet. A crystal's have r²SCAN's shift from spin–orbit coupling, which nothing else has, and a glass's lie in the tails of its bands. No energy has vibrations or temperature.", "known_errors": "Against 10 measured activation energies of H₂'s reaction with dangling bonds and of the H's loss, with zero-point terms, HSE06 was 0.35 eV off on average (16% of their size). That missed our marks, but beat predicting no change between like cases. The others' mean misses were: HISS 0.36 eV (17%), r²SCAN 0.39 eV (18%). At the Si and Ge of a channel, its barriers counted from H₂ in the gas were on average 0.33 eV too low (21%), and its energies to free an H atom 0.48 eV too high (18%). Some of the measured barriers count from H₂ dissolved in the oxide, which could move that first error by 0.1 eV (6%) either way. Those are all in Si, SiGe, SiC or SiO₂, and no other material's, passivant's or step's energy was checked. r²SCAN's anharmonic X–H stretches were on average 2.6% from 12 measured ones, some of them on free surfaces. That failed our check, as it did no better between like cases than predicting no change. Against 10 measured levels of dangling bonds at Si and SiC under SiO₂, HSE06 was 0.58 eV off on average (28% of the gap). That failed our check, as it did no better between like cases than predicting no change. On Si its +1/0 levels were on average 0.31 eV too low (28%), and its 0/−1 levels 0.13 eV too high (12%). On SiC those of a C adatom over a second-layer C, which may not be the measured centre, were 2.01 eV too high (62%). Against 46 measured levels of main-group defects in bulk crystals, placed in the middle of such stacks' channels, HSE06 gave a value for 43, and was 0.13 eV off on average (7% of the gap). That missed our marks, but beat predicting no change between like cases. Against 24 measured levels of transition metals placed likewise, HSE06 was 0.18 eV off on average (13% of the gap). That passed our check. Against 9 measured levels in insulators, which are less surely assigned, HSE06 gave a value for 7, and was 0.54 eV off on average (8% of the insulator's calculated gap), mostly too low. That missed our marks, but beat predicting no change between like cases. Against 36 measured valence offsets at insulators, HSE06 was 0.73 eV off on average (36% of their size), mostly too low. That missed our marks, but beat predicting no change between like cases. HSE06's isotropic hyperfine couplings were a median of 22% from 9 measured ones. That missed our marks, but beat predicting no change between like cases. This stack's HSE06 barrier for holes from Si into amorphous Al₂O₃, as a mean over its interfaces, is 0.44 eV (14%) under the median of 4 laboratories' measurements, which span 0.8 eV. This stack's HSE06 barrier for electrons from the valence edge of Si into amorphous Al₂O₃, as a mean over its interfaces, is 0.74 eV (22%) under the median of 2 laboratories' measurements. A 4×4 k-mesh moved r²SCAN's formation energies of seven defects by up to 0.03 eV (about 1%) in a stack on Si that is 12 Å wide, and a Si vacancy's by 0.18 eV (about 5%) in one of 11 Å. The search for forms had one round unless the method says two, and it can miss a lower one, above all in a glass. After one round, a harder search put some charge over 0.1 eV lower in r²SCAN in 18 of 70 random defects, by 0.55 eV on average (19% of those formation energies) and up to 1.3. After two, a third round did so in 8 of 50 others, by 0.47 eV on average (23% of those formation energies) and up to 1.0. A state with fewer than two unpaired electrons had our DFT code's light search for lower electronic states, and its standard one lowered none of 180 such states. In 139 defects, VASP's r²SCAN levels on the same structures differed by 0.02 eV on average (0.8% of the first layer's HSE06 gap). In 73 cases drawn at random, a wider search from another seed found a passivated form over 0.1 eV lower in r²SCAN for 21, by up to 3.44 eV (74% of its binding energy). In 69 cases, VASP's r²SCAN binding energy on the same structures differed by 0.03 eV on average (0.5%).", "notes": ["With the passivant: Other charges were tried only in r²SCAN, which gave none that HSE06 took up. This cell can't show a shallow level."], "conventions": "Edges, levels and orbitals count from each functional's own valence edge of Si, where that layer comes nearest to the bare defect. A built-in field makes that edge vary with depth, which moves any energy that changes the charge. A binding energy is what it takes to remove the passivant, and a reaction energy is negative where passivation gives energy off. A solid element has its r²SCAN structure, a dense k-mesh, and no spin unless it's Cr, Mn, Fe, Co or Ni. An energy at an edge or at mid-gap has the Fermi level there in Si, and each defect in its lowest held charge. Atoms keep their numbers in the clean stack, added ones follow those, and z runs across the layers. Each near atom is at its periodic image nearest the defect, so a bond may cross the cell's edge. An IAO charge is an atom's charge in our DFT code's intrinsic atomic orbitals.", "band_edges_eV": {"HSE06": {"Si": {"valence": 0.0, "conduction": 1.13}, "amorphous Al₂O₃": {"valence": -2.19, "conduction": 3.25}}, "HISS": {"Si": {"valence": 0.0, "conduction": 1.41}, "amorphous Al₂O₃": {"valence": -2.62, "conduction": 3.89}}, "TASK": {"Si": {"valence": 0.0, "conduction": 1.0}, "amorphous Al₂O₃": {"valence": -1.85, "conduction": 4.27}}, "r²SCAN": {"Si": {"valence": 0.0, "conduction": 0.76}, "amorphous Al₂O₃": {"valence": -1.59, "conduction": 2.78}}, "G₀W₀ from HSE06, in the bulk crystal, on HSE06's scale, with no like correction to the defect's levels": {"known_error": "G₀W₀'s edges aren't shown to be better than the hybrids'. It has no vertex terms or vibrations, its gap of Si is 1.41 eV, or 26% over the 1.12 measured at room temperature, and a start from r²SCAN made seven crystals' gaps 6 to 15% narrower.", "Si": {"valence": -0.55, "conduction": 0.86}}}, "reaction_energy_at_mid-gap_eV": {"exchanging atoms with rhombohedral Sb and Si": {"HSE06": -0.64, "HISS": -0.73, "r²SCAN": -0.59}}, "effect on the gap of Si": {"bare, it has a deep level in the gap; with the passivant, it is neutral across the gap": ["HSE06", "HISS", "r²SCAN"]}, "lowest_held_charges_as_the_Fermi_level_rises_through_that_gap": {"bare": {"HSE06": ["+1", "0", "−1"], "HISS": ["+1", "0", "−1"], "TASK": ["0", "−1"], "r²SCAN": ["0", "−1"]}, "passivated": {"HSE06": ["0"], "HISS": ["0"], "r²SCAN": ["0"]}}, "charge_transition_levels_eV": {"bare": {"+1/0": {"HSE06": 0.05, "HISS": 0.17, "TASK": -0.16, "r²SCAN": -0.2}, "0/−1": {"HSE06": 0.59, "HISS": 0.87, "TASK": 0.46, "r²SCAN": 0.38}}, "passivated": "No deep level was found."}, "agreement_of_the_functionals": {"all_give_the_reaction_with_the_elements_one_sign": true, "all_give_one_effect_on_the_gap": true}, "bare_at_mid-gap_in_HSE06": [{"charge": "0", "net_spin_moment_mu_B": 1, "atoms": [{"atom": "Si97", "bonds_angstrom": {"Si91": 2.3, "Si94": 2.311, "Si98": 2.374}, "bond_angles_degrees": [106.4, 109.3, 120.7], "iao_charge": -0.02, "iao_charge_in_the_clean_stack": 0.07}], "largest_move_of_a_host_atom_angstrom": {"within 5 Å": 0.16, "beyond": 0.05}, "hirshfeld_spins": {"Si97": 0.46}, "hyperfine_couplings_MHz": [{"atom": "Si97", "isotope": "Si-29", "isotropic": -177.2, "principal_values": [-306.4, -113.3, -111.9]}, {"atom": "O216", "isotope": "O-17", "isotropic": -36.9, "principal_values": [-51.9, -29.6, -29.2]}, {"atom": "Si98", "isotope": "Si-29", "isotropic": -29.4, "principal_values": [-39.1, -25.6, -23.6]}, {"atom": "Al127", "isotope": "Al-27", "isotropic": 11.4, "principal_values": [9.0, 9.0, 16.2]}], "localised_orbitals": [{"eV": -0.29, "spin": "up", "filling": 1.0, "share_on_the_near_atoms": 0.63, "largest_shares": {"Si97": 0.28}}, {"eV": 1.05, "spin": "down", "filling": 0.0, "share_on_the_near_atoms": 0.71, "largest_shares": {"Si97": 0.32, "Si98": 0.06}}], "included_correction_for_periodic_images_eV": 0.0}], "passivated_in_HSE06": [{"charge": "0", "net_spin_moment_mu_B": 0, "atoms": [{"atom": "Sb256", "bonds_angstrom": {"Si91": 2.518, "Si94": 2.522, "Si98": 2.631, "Al127": 2.862}, "bond_angles_degrees": [68.4, 95.7, 97.4, 111.3, 114.4, 133.0], "iao_charge": 0.13}], "new_bonds_angstrom": {"Si91–Sb256": 2.52, "Si94–Sb256": 2.52, "Si98–Sb256": 2.63, "Al127–Sb256": 2.86}, "largest_move_of_a_host_atom_angstrom": {"within 5 Å": 0.1, "beyond": 0.04}, "included_correction_for_periodic_images_eV": 0.0, "near_atoms_angstrom": {"Sb256": [0.0, 0.0, 0.0], "Si91": [1.15, -1.69, -1.47], "Si94": [-1.77, 1.26, -1.27], "Si98": [1.83, 1.88, -0.16], "Al127": [1.28, 0.44, 2.52], "O216": [1.2, -1.28, 2.57], "O109": [1.9, 2.02, 1.49], "O205": [0.03, 1.65, 2.92], "Si81": [-0.38, 2.51, -2.7], "Si82": [2.52, -0.31, -2.71], "O245": [-2.43, 0.2, 2.84], "Si100": [2.36, -3.2, -0.17], "Si86": [-3.09, -0.28, -2.5], "Si102": [-3.3, 2.32, 0.27], "Si83": [-0.36, -3.06, -2.62], "O115": [-2.71, -2.55, 1.63], "Si90": [3.75, 1.05, -1.19]}}], "charges_tried_and_not_held_with_the_passivant": {"r²SCAN": {"+2": "a hole lay in the stack's own filled states, wholly or in part", "+1": "a hole lay in the stack's own filled states, wholly or in part", "−1": "an electron lay in the stack's own empty states, wholly or in part", "−2": "an electron lay in the stack's own empty states, wholly or in part"}}, "run_times": ["r²SCAN relaxation in our DFT code, 6 runs (254 to 255 atoms): 63 to 493 s each on 16 vCPUs (AMD EPYC, Intel Xeon).", "search of the defect's forms with the learned potential PET-MAD, 2 runs (254 atoms): 238 to 288 s each on 16 vCPUs (AMD EPYC).", "r²SCAN single point with a search for lower states in our DFT code, 4 runs (254 to 255 atoms): 123 to 473 s each on 16 vCPUs (AMD EPYC, Intel Xeon).", "r²SCAN rough single points on the proposed forms in our DFT code, 3 runs (254 atoms): 61 to 124 s each on 16 vCPUs (AMD EPYC 9755, Intel Xeon, Intel Xeon 6975P-C).", "HSE06 relaxation in our DFT code (255 atoms): 289 s on 16 vCPUs (AMD EPYC).", "HSE06 single point with a search for lower states in our DFT code (255 atoms): 433 s on 32 vCPUs (AMD EPYC).", "HSE06 relaxation in our DFT code, 3 runs (254 atoms): 13 to 22 s each on one H200.", "HSE06 single point with a search for lower states in our DFT code, 3 runs (254 atoms): 31 to 35 s each on one H200.", "HISS single point with a search for lower states in our DFT code, 3 runs (254 atoms): 47 to 60 s each on one H200.", "HISS single point with a search for lower states in our DFT code (255 atoms): 512 s on 32 vCPUs (AMD EPYC).", "TASK single point with a search for lower states in our DFT code, 4 runs (254 to 255 atoms): 87 to 494 s each on 16 vCPUs (AMD EPYC, Intel Xeon).", "r²SCAN relaxation in our DFT code, 8 runs (254 atoms): 11 to 18 s each on one H100.", "r²SCAN single point with a search for lower states in our DFT code (254 atoms): 11 s on one H100.", "HSE06 relaxation in our DFT code (254 atoms): 15 s on one H100.", "HSE06 single point with a search for lower states in our DFT code (254 atoms): 32 s on one H100.", "HISS single point with a search for lower states in our DFT code (254 atoms): 48 s on one H100."]}